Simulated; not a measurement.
{"formula": "Na4Cr3VO8", "space_group": "R-3m", "property": "effective masses", "method": {"name": "r²SCAN+U without spin–orbit coupling or phonons, as the bare bands' conductivity masses, averaged over each edge's carriers at 300 K", "program": "The DFT code and BoltzTraP2 26.3.1"}, "notes": ["A carrier's mass is the harmonic mean over directions.", "The distance to the next band is the least at one k-point, among the states within 0.1 eV of the edge.", "The masses are averaged over magnetic domains.", "The moments are held in their order, which a real crystal may have lost at 300 K. Another order, even of nearly the same energy, can halve or double a heavy mass.", "The calculated cell is nearly 8 copies of a smaller one. That folds the bands, so the next band can be the same one, brought from another wavevector.", "These masses can depend strongly on the U, and with the same U two codes differed by a quarter in one of our tests. Real carriers in such a crystal may hop as small polarons, which are left out.", "The remaining notes are on the crystal's structure and ground state.", "In our tests on oxides, the gap in r²SCAN with a U missed measured ones by 0.5 eV on average, and was about as often too wide as too narrow.", "r²SCAN+U can choose the wrong magnetic order, or give one to a crystal that really has none."], "caution": "Some of these results are doubtful; see the notes after them.", "structure": {"cell": {"a": 5.973, "c": 15.919}, "sites": [["Na", "3a", 0, 0, 0], ["Na", "9e", 0.5, 0, 0], ["Cr", "9d", 0.5, 0, 0.5], ["V", "3b", 0, 0, 0.5], ["O", "6c", 0, 0, 0.2328], ["O", "18h", 0.1654, 0.8346, 0.0999]], "relaxed_in": "r²SCAN+U (U = 1 eV on Cr and 1 eV on V)", "starting_structure": "a calculated one from the Alexandria database"}, "values": {"electron_mass_mₑ": 9.8, "electron_masses_by_direction_mₑ": {"in the ab plane": 7.2, "along c": 33}, "electron_density_of_states_mass_mₑ": 8.4, "effective_density_of_conduction_states_at_300_K_per_cm3": 6.1e+20, "distance_to_the_next_conduction_band_of_its_spin_eV": 0.94, "hole_mass_mₑ": 5.6, "hole_masses_by_direction_mₑ": {"in the ab plane": 3.9, "along c": 32}, "hole_density_of_states_mass_mₑ": 8.1, "effective_density_of_valence_states_at_300_K_per_cm3": 5.8e+20, "distance_to_the_next_valence_band_of_its_spin_eV": 0.04}, "ground_state": {"method": "r²SCAN+U", "program": "dft", "energy_above_hull_meV_per_atom": 5, "magnetic_order": "antiferromagnetic", "kind_of_order_is_decided_in_this_method": false}, "notes_on_the_results": {"notes": ["The gap of these bands, 1.51 eV, is well under HSE06's, 2.93, but HSE06 can overstate the gaps of such compounds, so either may be the nearer.", "The remaining notes are on the crystal's structure and ground state.", "The magnetic order is undecided, since the lowest states are too close to rank with confidence.", "The magnetic order is in doubt, since the runs that ranked the orders may have filled the orbitals differently.", "In its magnetic order, a distortion strains the crystal by up to 0.3% and shifts atoms by up to 0.01 Å, which is averaged out in the structure that is given."], "on_the_method": {"known_error": "We have no test on magnets or on bands as narrow as its electrons' and holes', whose masses depend strongly on the functional and the U, and whose real carriers often hop as small polarons."}}, "run_times": {"this_property": ["r²SCAN+U single point with band energies, 5 runs (32 atoms, 108 k-points, spin-polarised): from 60 s (bands at 68 k-points) to 4.9 min (bands at 320 k-points) on 16 vCPUs (Intel Xeon), summing to 13 min.", "BoltzTraP2, band interpolation and Boltzmann transport (32 atoms, 6 bands, 374 irreducible k-points): 4 s on 4 vCPUs (AMD EPYC).", "Together these used 3.6 vCPU-hours."]}}